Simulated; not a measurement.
{"formula": "RbPbRhCl6", "space_group": "P312", "property": "refractive index and optical absorption", "method": {"name": "r²SCAN+rVV10 by independent particles, moved to HSE06's gap, without excitons, local fields, phonons or spin–orbit coupling", "program": "dft", "known_error": "In our tests on 54 crystals with direct gaps over 1.2 eV, it missed the refractive index measured below the gap by 3% on average, while Abbe numbers were about a quarter too high, and absorption near the edge was often only half the measured."}, "notes": ["If p, d or f levels of Pb form a band edge, spin–orbit coupling mixes them, which can brighten a weak or forbidden transition, though not one that parity forbids, and can shrink the spread between polarisations.", "If this gap lies between the filled and the empty d levels of Rh, excitations within that shell can absorb light far below it.", "The onsets share the error of HSE06's gap. In our tests on 13 compounds of Ru, Rh or Os without moments, to which it gave under 2.3 eV, HSE06's gap was always wider than the measured one, by 0.35 eV on average.", "In our tests on five halides of Tl or Pb, HSE06's gap with the coupling was 0.4 to 1.0 eV narrower than the measured one.", "Coordinates of k are in the reciprocal axes of the conventional cell.", "The remaining notes are on the crystal's structure and ground state.", "In our tests on compounds of Rh, Ir, Pd, Pt or Au with oxygen or a halogen, the gap in r²SCAN+rVV10 was typically 30 to 50% narrower than HSE06's, which may itself be too wide."], "values": {"refractive_index_at_long_wavelengths": 1.86, "electronic_permittivity": 3.46, "refractive_index_at_589_nm": 1.92, "refractive_index_at_589_nm_by_polarisation": {"across c": 1.94, "along c": 1.87}, "birefringence_at_long_wavelengths": 0.061, "birefringence_at_589_nm": 0.07, "abbe_number": 20, "onset_of_direct_absorption_at_1_per_μm_eV": 3.08, "onset_above_band_gap_eV": 0.17, "onset_of_direct_absorption_at_10_per_μm_eV": 4.59, "direct_absorption_at_589_nm_per_μm": 0, "efficiency_of_an_ideal_solar_cell_0.5_μm_thick_by_direct_absorption_percent": 2.4}, "structure": {"cell": {"a": 6.936, "c": 6.703}, "sites": [["Rb", "1a", 0, 0, 0], ["Pb", "1d", "1/3", "2/3", 0.5], ["Rh", "1f", "2/3", "1/3", 0.5], ["Cl", "6l", 0.395, 0.0575, 0.7081]], "relaxed_in": "r²SCAN+rVV10", "starting_structure": "a calculated one from the Alexandria database"}, "ground_state": {"method": "r²SCAN+rVV10", "program": "dft", "energy_above_hull_meV_per_atom": 88, "magnetic_order": "none"}, "notes_on_the_results": {"notes": ["Every transition is moved up by 1.14 eV, which makes the least direct gap 3.03 eV, as in HSE06. The band gap in HSE06 is 2.91 eV, and without phonons nothing is absorbed between the two.", "The transition across r²SCAN+rVV10's least direct gap, at a point near k = (0.67, −0.33, 0.17), is forbidden or nearly so: its Kane energy 2|p|²/m is under 0.01 eV. No transition at that point up to 3.0 eV higher has a mean Kane energy of 1 eV.", "Some polarisation reaches 1 per μm at 3.06 eV, and at 3.21 eV all of them do, a spread of 0.15 eV. By axis, it is first reached at 3.06 eV across c and 3.21 eV along c.", "Up to 10 eV, the mean ε₂, smoothed by 0.1 eV, has 7 peaks, of which the lowest in energy and the most prominent are 0.32 at 3.6 eV, 4.7 at 5.4 eV, 8.9 at 6.5 eV and 3.2 at 7.3 eV.", "Sunlight (AM1.5G) offers 2.4 mA/cm² above the band gap of 2.91 eV, of which a film 500 nm thick on a mirror, with no reflection at its front, absorbs 1.0 by direct transitions. With only the radiative loss of a perfect absorber with that gap, a film's efficiency would be 2.4%."]}, "run_times": {"this_property": ["HSE06 single point with band energies (9 atoms, 4×4×4 k-mesh, bands at 4 k-points): 61 s on 16 vCPUs (Intel Xeon).", "r²SCAN+rVV10 single point with independent-particle optics (9 atoms, 80 k-points, 95 bands, k·p interpolation between the k-points): 38 s on 4 vCPUs (Intel Xeon).", "r²SCAN+rVV10 single point with independent-particle optics (9 atoms, 80 k-points, 1 k-point for the optics, 23 empty bands): 28 s on 4 vCPUs (Intel Xeon).", "Together these used 21 vCPU-minutes."]}}